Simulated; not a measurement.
{"formula": "RbCeTe2", "space_group": "R-3m", "property": "effective masses", "method": {"name": "r²SCAN+rVV10 without spin–orbit coupling or phonons, as the bare bands' conductivity masses, averaged over each edge's carriers at 300 K", "program": "The DFT code and BoltzTraP2 26.3.1"}, "notes": ["A carrier's mass is the harmonic mean over directions.", "The distance to the next band is the least at one k-point, among the states within 0.1 eV of the edge.", "The masses are averaged over magnetic domains.", "Spin–orbit coupling on its heavy atoms can change the masses markedly.", "The moments are held in their order, which a real crystal may have lost at 300 K. Another order, even of nearly the same energy, can halve or double a heavy mass.", "Values are capped at 50 mₑ. A heavier mass is only rough, and the interpolation's noise can make it far too light.", "The remaining notes are on the crystal's structure and ground state.", "r²SCAN leaves the 4f electron of trivalent Ce at the Fermi level, which can make an insulator a metal. A partly filled 4f shell has several states in r²SCAN, and a calculation can end in one that is up to 0.1 eV per atom above the lowest.", "r²SCAN+rVV10 can choose the wrong magnetic order, or give one to a crystal that really has none."], "caution": "Some of these results are doubtful; see the notes after them.", "values": {"electron_mass_mₑ": 18, "electron_masses_by_direction_mₑ": {"in the ab plane": 12, "along c": "over 50"}, "electron_density_of_states_mass_mₑ": 21, "effective_density_of_conduction_states_at_300_K_per_cm3": 2.4e+21, "distance_to_the_next_conduction_band_of_its_spin_eV": 0.0, "hole_mass_mₑ": "over 50", "hole_masses_by_direction_mₑ": {"in the ab plane": "over 50", "along c": "over 50"}, "hole_density_of_states_mass_mₑ": 27, "effective_density_of_valence_states_at_300_K_per_cm3": 3.6e+21, "distance_to_the_next_valence_band_of_its_spin_eV": 0.81}, "structure": {"cell": {"a": 4.672, "c": 25.226}, "sites": [["Rb", "3a", 0, 0, 0], ["Ce", "3b", 0, 0, 0.5], ["Te", "6c", 0, 0, 0.236]], "relaxed_in": "r²SCAN+rVV10", "starting_structure": "a measured one from the Crystallography Open Database"}, "ground_state": {"method": "r²SCAN+rVV10", "program": "dft", "energy_above_hull_meV_per_atom": 0, "magnetic_order": "antiferromagnetic"}, "notes_on_the_results": {"notes": ["Electrons: 12.4 mₑ in the ab plane and 310 along c, with a harmonic mean of 18.2. Their density-of-states mass, with all bands and valleys, is 20.8 mₑ. At the edge's own wavevector, the next band of its spin lies 0.02 eV higher. Among the states within 0.1 eV of the edge, that vertical distance falls to zero.", "Holes: 140 mₑ in the ab plane and 5700 along c, with a harmonic mean of 200. Their density-of-states mass, with all bands and valleys, is 27.2 mₑ. At the edge's own wavevector, the next band of its spin lies 1.43 eV lower. Among the states within 0.1 eV of the edge, that vertical distance falls to about 0.81 eV.", "HSE06 puts a band edge in another valley, so the masses may differ from these.", "The gap of these bands, 1.01 eV, is well under HSE06's, 2.27, so their edges may be other states than the real ones, or have other shapes.", "The conduction band may be cerium's 4f, which r²SCAN misplaces.", "The magnetic cell is twice as large as the crystal's primitive cell. That folds the bands, so the next band can be the same one, brought from another wavevector.", "The remaining notes are on the crystal's structure and ground state.", "Beside the open 4f shell of trivalent Ce, the gap in r²SCAN+rVV10 usually opens at the 4f levels, and one of this size was typically a third of HSE06's in our tests."], "on_the_method": {"known_error": "We have no test on magnets or on bands as narrow as its electrons' and holes', whose masses depend strongly on the functional, and whose real carriers often hop as small polarons."}}, "run_times": {"this_property": ["r²SCAN+rVV10 single point with band energies, 6 runs (8 atoms, 128 k-points, spin-polarised): from 33 s (bands at 2 k-points) to 74 s (bands at 320 k-points) on 16 vCPUs (AMD EPYC), summing to 5.3 min.", "BoltzTraP2, band interpolation and Boltzmann transport (8 atoms, 12 bands, 423 irreducible k-points): 7 s on 4 vCPUs (Intel Xeon).", "Together these used 86 vCPU-minutes."]}}